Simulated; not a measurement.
{"material": "amorphous Fe₇₈Co₁₂Zr₁₀", "nominal_atomic_percent": {"Co": 12.0, "Fe": 78.0, "Zr": 10.0}, "how_its_cells_were_made": "The learned potential PET-OMat-S 1.0 cooled 4 melts of about 100 atoms (starting temperature 1600 to 2000 K) at 12 to 46 K/ps, with its pressure corrected to DFT's, to 45% of their starting temperature, and then to 300 K in a few ps. VASP, in r²SCAN at one k-point, with collinear spin from a ferromagnetic start, then relaxed each glass's atoms and volume at 0 K. So fast a quench leaves more disorder than a real glass has, and the composition may really crystallise or unmix.", "cell": "Number 2 of 4. One cell's values scatter about the glass's.", "atoms_in_the_cell": {"Co": 12, "Fe": 78, "Zr": 10}, "structure": {"method": "A learned potential's quench, relaxed in r²SCAN by VASP.", "cubic_cell_side_angstrom": 10.901, "positions_angstrom": {"Co": [[8.76, 5.73, 1.15], [10.58, 6.69, 10.5], [3.76, 6.29, 0.5], [4.83, 9.2, 8.77], [4.42, 0.23, 7.72], [5.67, 9.6, 6.26], [10.69, 1.43, 7.64], [0.44, 2.33, 1.05], [0.35, 6.84, 4.45], [1.85, 2.76, 2.9], [0.82, 7.49, 6.74], [4.2, 4.24, 9.92]], "Fe": [[5.59, 3.76, 4.74], [9.96, 4.31, 4.9], [3.49, 1.49, 9.55], [2.52, 9.99, 9.43], [10.3, 4.33, 2.5], [3.14, 4.05, 5.26], [0.89, 0.95, 9.83], [9.54, 6.18, 6.43], [0.05, 6.57, 2.0], [1.36, 4.84, 3.75], [0.26, 5.7, 8.36], [3.7, 9.15, 0.45], [7.43, 6.02, 7.77], [2.96, 9.56, 2.74], [5.24, 7.33, 6.77], [6.82, 5.34, 2.9], [7.73, 8.01, 6.25], [5.49, 2.62, 0.14], [9.1, 4.91, 9.15], [7.26, 5.74, 5.33], [5.7, 2.07, 8.53], [7.52, 1.33, 10.12], [6.96, 10.62, 8.18], [9.87, 10.52, 3.92], [4.84, 7.19, 2.34], [1.0, 5.02, 6.18], [6.73, 0.64, 1.37], [9.38, 10.88, 9.22], [1.31, 0.47, 3.26], [2.97, 8.96, 7.04], [9.07, 10.61, 6.81], [9.38, 8.26, 0.92], [7.57, 9.57, 10.72], [2.38, 7.16, 2.67], [6.05, 5.32, 0.57], [10.79, 4.4, 0.02], [1.55, 9.11, 4.76], [7.77, 3.83, 6.64], [10.29, 2.09, 3.39], [5.45, 6.14, 9.18], [3.81, 1.99, 4.13], [5.39, 10.86, 10.32], [6.81, 8.22, 8.53], [0.09, 9.42, 10.37], [5.98, 2.42, 2.83], [4.3, 8.8, 4.53], [1.69, 7.86, 0.49], [7.79, 6.71, 10.22], [7.92, 9.65, 2.52], [0.49, 0.24, 5.61], [0.46, 9.9, 7.83], [9.8, 2.44, 9.75], [1.72, 5.05, 1.4], [6.44, 8.04, 4.05], [8.24, 1.9, 7.91], [1.13, 2.55, 5.45], [7.18, 7.47, 1.62], [3.32, 0.0, 5.35], [2.09, 0.71, 7.48], [2.48, 3.11, 0.16], [5.6, 9.45, 1.81], [3.76, 2.2, 6.61], [2.76, 6.04, 7.73], [7.72, 9.99, 4.92], [7.97, 1.11, 3.41], [0.32, 8.98, 2.56], [6.95, 3.97, 9.43], [5.1, 6.01, 4.51], [1.61, 10.55, 0.9], [5.56, 10.81, 3.72], [2.05, 5.57, 9.98], [7.93, 3.46, 4.09], [9.27, 1.87, 5.57], [3.51, 7.52, 9.39], [10.1, 3.66, 7.26], [5.65, 7.9, 10.8], [1.29, 7.83, 8.94], [10.11, 8.75, 5.66]], "Zr": [[8.17, 3.17, 1.2], [4.09, 4.34, 2.41], [5.09, 4.53, 7.17], [3.82, 1.02, 1.58], [8.93, 7.21, 3.68], [6.34, 1.42, 5.81], [2.87, 6.73, 5.23], [9.69, 0.33, 1.1], [1.82, 3.36, 8.3], [9.42, 8.11, 8.48]]}}, "density": {"method": "The volume that VASP's r²SCAN gave after the learned potential's quench.", "known_error": "Against 31 measured amorphous metals it was 3% high on average, and its root-mean-square error in a change was 9%.", "g_per_cm3": 7.66}}